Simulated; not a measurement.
{"subject": "A step of wet etching: the Si–Si bond of Si(SiH₃)(OH)₂–SiH₃, attacked in water by H₂O₂ with HCl, as an oxidant, with 3 further water molecules", "context": "The cluster is a free molecule that stands for one site of silicon, with no lattice to hold it. The etchant is met in the SC-2 clean. Clusters and etchants are crossed systematically, so this needn't be a workable etch, and one step's rate isn't a film's etch rate.", "cluster_smiles": "O[Si:1](O)([SiH3])[SiH3:2]", "etchant_smiles": "[OH:3][OH:4].Cl", "numbered_atoms": "1 is the centre, 2 leaves it, and 3 or an atom like it attacks, and parts from 4. Protons on N, O, S and halogens are free to move, so the names are of the starting forms.", "total_charge": 0, "method": {"search": "A learned potential (OrbMol-v2), with a correction for the solvent that we fitted to DFT, searched at random for the complexes, intermediates and saddles, with protons passing directly or by way of the other molecules. It kept only paths on which the named etchant breaks the named bond, though a water may bind the centre too, and which leave the cluster's other bonds whole. So an attack by another of the molecules, on another bond or on a capping group may be faster. Most of that search ran on a quicker network that we taught to copy the potential, which then refined the lowest. All structures are closed shells, so no path by way of radicals, or of the solid's own electrons and holes, was searched.", "structures_and_vibrations": "B3LYP-D4 in PySCF, in a C-PCM continuum of water with SMD's radii (but at least 2 Å for metals), then converged the lowest candidates, followed each saddle downhill to both its ends by relaxations in short steps, and gave the vibrations, by differences of its forces. Its basis is def2-SVP on H to F, and def2-TZVP on heavier atoms without the main groups' f functions, with diffuse functions on N, chalcogens and halogens. Every structure, vibration and energy here is from DFT or beyond. ", "energies": "Final energies are single points by PySCF, in the def2-TZVPD basis with density fitting, in SMD's continuum of water at 25 °C, with SMD18's radii for Br and I and at least 2 Å for each metal. Elements past Kr have def2's scalar-relativistic core potentials, and there is no other relativity, no spin–orbit coupling and no counterpoise correction. The second continuum is C-PCM, with 1.2 times the van der Waals radii (1.32 Å for H, and at least 2.4 Å for metals) and no surface tensions. The values in a vacuum are on the same structures. There most ions with two or more negative charges don't bind their last electrons, which only the basis holds in. CCSD(T) is a composite estimate of its basis limit in a vacuum, with ωB97M-V's solvation energy added: Hartree–Fock in quadruple zeta, MP2's correlation extrapolated from triple and quadruple zeta (both by PySCF), and Psi4's DLPNO-CCSD(T) less its local MP2 in triple zeta, with its normal cut-offs, but for a tight one on pairs and looser ones on triples. The bases are jun-cc-pV(n+d)Z for H, B to F and Al to Cl, cc-pwCVnZ for the d block, and aug-cc-pwCVnZ less its highest diffuse shell for the heavier p block, with core potentials from Cu on. The d block's outer cores and the heavier p block's d shells are correlated, and other cores are frozen. On 14 small reactions of ours, the local approximation was 0.014 eV (0.6% of their mean size) from canonical CCSD(T) on average, and at most 0.04 eV (3%), and bound every complex a little too weakly.", "charges_and_bond_orders": "Charges, Wiberg's bond orders (both in intrinsic atomic orbitals) and frontier levels are ωB97M-V's in SMD. Atoms are numbered by their lines in that point's own structure, and angles are in degrees.", "free_energies": "A free energy adds to each method's energy the zero-point and thermal terms of a rigid rotor and harmonic oscillator, with Grimme's free-rotor entropy for soft modes, at 1 mol/L. Each state is the lowest arrangement that was found for it, with no symmetry number or entropy of conformers, so values are for one bond. Changes of conformer and of hydrogen bonds, the moves of protons away from an intermediate's centre or within the reactants' and products' complexes, and a metal's uptake of water are all taken to be fast.", "barriers_and_rates": "The barrier is the largest rise in free energy along the path, from the separate reactants, their complex, or any intermediate that is reached before that rise's top. B3LYP-D4, with estimated thermal terms, judges which minima off the path are so reached. But where such a minimum seemed deep enough to raise the barrier, and its way in lay within about 30 kJ/mol of that top, ωB97M-V at 25 °C settles it for all methods. Every method's barrier is along the path that is lowest by ωB97M-V, which needn't be its own lowest. Rates are Eyring's, with no tunnelling or recrossing. The continuum is that of pure water at 25 °C at every temperature, which is a rough stand-in for a hot or concentrated bath, and its own entropy is counted in the energy. Bringing molecules together costs a gas's entropy here, so a barrier from the separate reactants probably grows too fast with temperature, by roughly 15 kJ/mol in 100 K, and these rates give no reliable activation energy."}, "known_errors": "These calculations missed their check against measurements, in every method. On 31 measured rates of molecules in water, ωB97M-V's barriers are 13 kJ/mol (17%) off on average, which is over a hundredfold in rate. It orders 49 of 53 clearly different pairs of molecules' rates rightly, but its differences are about as far off as the measured ones are large. Against 19 etch rates of Si, Ge and their compounds, each taken as one site's barrier, it's 27 kJ/mol (30%) off, and orders only 16 of 21 clear pairs rightly, so it doesn't predict selectivities. Its 22 activation energies are 30 kJ/mol (51%) too low on average. No molecule tested an oxidation, fluoride's attack on Si, or any bond of Si or Ge but Si–O, and nothing tested HfO₂, ZrO₂, a low-k film or any III–V compound but AlN. For Si–Si and Si–H bonds, ωB97M-V's barriers are 4 kJ/mol (5%) off on average against five etch rates of silicon, in baths with no oxidant. In our oxidations by peroxides, ωB97M-V is on average 14 kJ/mol (about 12% of the barrier) above CCSD(T) at 100 highest saddles whose O–O is over 1.7 Å, by up to 49, but on average level with it at 292 shorter ones. So a barrier with a long O–O is probably too high, and its choice between two mechanisms with unlike O–O lengths is unreliable. The products' complex is the lowest oxidised form that was found, which may lie further steps beyond the last saddle. In our own tests, three new searches in place of the one, with an earlier and less thorough way of following them up, moved 102 barriers by 4 kJ/mol (6%) on average, 13 of them by over 10, and by at most 26. Converging and vibrating the structures again in a triple-zeta basis on every atom moved 21 smaller cases' barriers by 1.2 kJ/mol (1.4%) on average, and by at most 4. The forces leave out the grid's response. Adding it, on a finer grid, moved 34 structures' free energies by 0.3 kJ/mol on average (0.4% of a typical barrier), and by at most 3.", "separate_reactants": {"about": "The zero of every level is the cluster alone at 1 mol/L, and the etchant together with its waters at 1 mol/L, each in the continuum. That leaves out the coming together of Cl⁻, H₃O⁺ and H₂O₂ from a dilute bath, whose free energy is +42 kJ/mol by ωB97M-V at 1 mol/L, from three waters round each.", "cluster": {"centre": "Si2", "centre's_charge": 1.08, "centre's_neighbours": [{"atoms": "Si2–Si5", "group": "SiH₃, which leaves", "length_ang": 2.353, "bond_order": 0.93, "charge": 0.33}, {"atoms": "Si2–O1", "group": "OH", "length_ang": 1.664, "bond_order": 0.75, "charge": -0.91, "hydrogen_bonds_accepted": 0, "angle_from_the_leaving_atom": 111}, {"atoms": "Si2–O3", "group": "OH", "length_ang": 1.664, "bond_order": 0.75, "charge": -0.91, "hydrogen_bonds_accepted": 0, "angle_from_the_leaving_atom": 104}, {"atoms": "Si2–Si4", "group": "SiH₃", "length_ang": 2.353, "bond_order": 0.93, "charge": 0.33, "angle_from_the_leaving_atom": 115}], "highest_filled_eV": -9.265, "lowest_empty_eV": 0.773}, "etchant_with_its_waters": {"molecules": "H₂O₂ + Cl⁻ + H₃O⁺ + 2 H₂O", "highest_filled_eV": -9.955}}, "mechanism": "oxidation in several steps", "lowest_path_found": [{"point": "the reactants' complex", "molecules": "Si₃H₈O₂ + H₂O₂ + Cl⁻ + H₃O⁺ + 2 H₂O", "free_energy_at_25_C_kJ_per_mol": {"ωB97M-V": 11.8, "PBE0-D3(BJ)": 5.5, "r²SCAN-D4": 5.8, "LC-ωPBE-D3(BJ)": 10.2, "ωB97M-V in C-PCM": 10.9}, "energy_without_thermal_terms_by_ωB97M-V_kJ_per_mol": -48.0, "centre": "Si2", "centre's_charge": 1.03, "centre's_neighbours": [{"atoms": "Si2–Si5", "group": "SiH₃, which leaves", "length_ang": 2.354, "bond_order": 0.94, "charge": 0.34}, {"atoms": "Si2–O1", "group": "OH", "length_ang": 1.668, "bond_order": 0.74, "charge": -0.87, "hydrogen_bonds_accepted": 1, "angle_from_the_leaving_atom": 104}, {"atoms": "Si2–O3", "group": "OH", "length_ang": 1.665, "bond_order": 0.75, "charge": -0.88, "hydrogen_bonds_accepted": 1, "angle_from_the_leaving_atom": 110}, {"atoms": "Si2–Si4", "group": "SiH₃", "length_ang": 2.353, "bond_order": 0.94, "charge": 0.34, "angle_from_the_leaving_atom": 117}]}, {"point": "saddle 1", "what": "Between the two ends of its descents, Si2–O6 forms and H20 moves from O6 to O11.", "unstable_mode_per_cm": "405i", "that_mode_mostly_changes": ["O6–H20", "O11–H20"], "free_energy_at_25_C_kJ_per_mol": {"ωB97M-V": 52.2, "PBE0-D3(BJ)": 56.1, "r²SCAN-D4": 49.0, "LC-ωPBE-D3(BJ)": 52.7, "ωB97M-V in C-PCM": 50.0}, "energy_without_thermal_terms_by_ωB97M-V_kJ_per_mol": 9.3, "note": "By ωB97M-V, with the thermal terms, it lies under a neighbouring minimum, and so is no barrier from that side.", "centre": "Si2", "centre's_charge": 1.03, "centre's_neighbours": [{"atoms": "Si2–Si5", "group": "SiH₃, which leaves", "length_ang": 2.355, "bond_order": 0.93, "charge": 0.35}, {"atoms": "Si2–O1", "group": "OH", "length_ang": 1.662, "bond_order": 0.75, "charge": -0.91, "hydrogen_bonds_accepted": 0, "angle_from_the_leaving_atom": 119}, {"atoms": "Si2–O3", "group": "OH₂", "length_ang": 1.944, "bond_order": 0.37, "charge": -0.73, "hydrogen_bonds_accepted": 0, "angle_from_the_leaving_atom": 89}, {"atoms": "Si2–Si4", "group": "SiH₃", "length_ang": 2.362, "bond_order": 0.91, "charge": 0.32, "angle_from_the_leaving_atom": 122}, {"atoms": "Si2–O6", "group": "O(O)", "length_ang": 1.915, "bond_order": 0.42, "charge": -0.44, "hydrogen_bonds_accepted": 1, "angle_from_the_leaving_atom": 91}], "other_changing_bonds": [{"atoms": "O6–H20", "length_ang": 1.239, "bond_order": 0.39}, {"atoms": "O11–H20", "length_ang": 1.179, "bond_order": 0.45}]}, {"point": "intermediate 1", "what": "an adduct", "molecules": "Si₃H₁₀O₄ + Cl⁻ + H₃O⁺ + 2 H₂O", "free_energy_at_25_C_kJ_per_mol": {"ωB97M-V": 54.4, "PBE0-D3(BJ)": 58.3, "r²SCAN-D4": 51.8, "LC-ωPBE-D3(BJ)": 57.0, "ωB97M-V in C-PCM": 55.7}, "energy_without_thermal_terms_by_ωB97M-V_kJ_per_mol": 4.4, "centre": "Si2", "centre's_charge": 1.04, "centre's_neighbours": [{"atoms": "Si2–Si5", "group": "SiH₃, which leaves", "length_ang": 2.352, "bond_order": 0.92, "charge": 0.33}, {"atoms": "Si2–O1", "group": "OH", "length_ang": 1.714, "bond_order": 0.64, "charge": -0.82, "hydrogen_bonds_accepted": 1, "angle_from_the_leaving_atom": 115}, {"atoms": "Si2–O3", "group": "OH₂", "length_ang": 2.043, "bond_order": 0.31, "charge": -0.74, "hydrogen_bonds_accepted": 0, "angle_from_the_leaving_atom": 89}, {"atoms": "Si2–Si4", "group": "SiH₃", "length_ang": 2.359, "bond_order": 0.91, "charge": 0.35, "angle_from_the_leaving_atom": 126}, {"atoms": "Si2–O6", "group": "O(O)", "length_ang": 1.766, "bond_order": 0.58, "charge": -0.56, "hydrogen_bonds_accepted": 0, "angle_from_the_leaving_atom": 99}], "imaginary_modes_counted_as_real_per_cm": ["61i"]}, {"point": "saddle 2", "what": "Between the two ends of its descents, Si5–O6 forms, Si2–Si5 breaks, O6–O7 breaks and H20 moves from O1 to O7.", "unstable_mode_per_cm": "449i", "that_mode_mostly_changes": ["O6–O7", "Si5–O6"], "free_energy_at_25_C_kJ_per_mol": {"ωB97M-V": 89.1, "PBE0-D3(BJ)": 72.9, "r²SCAN-D4": 42.9, "LC-ωPBE-D3(BJ)": 106.7, "ωB97M-V in C-PCM": 84.7}, "energy_without_thermal_terms_by_ωB97M-V_kJ_per_mol": 35.0, "centre": "Si2", "centre's_charge": 1.2, "centre's_neighbours": [{"atoms": "Si2–Si5", "group": "SiH₃, which leaves", "length_ang": 2.471, "bond_order": 0.67, "charge": 0.29}, {"atoms": "Si2–O1", "group": "OH₂", "length_ang": 1.844, "bond_order": 0.42, "charge": -0.73, "hydrogen_bonds_accepted": 0, "angle_from_the_leaving_atom": 162}, {"atoms": "Si2–O3", "group": "OH", "length_ang": 1.7, "bond_order": 0.65, "charge": -0.85, "hydrogen_bonds_accepted": 1, "angle_from_the_leaving_atom": 100}, {"atoms": "Si2–Si4", "group": "SiH₃", "length_ang": 2.358, "bond_order": 0.88, "charge": 0.3, "angle_from_the_leaving_atom": 97}, {"atoms": "Si2–O6", "group": "O(O)", "length_ang": 1.695, "bond_order": 0.71, "charge": -0.57, "hydrogen_bonds_accepted": 0, "angle_from_the_leaving_atom": 72}], "other_changing_bonds": [{"atoms": "Si5–O6", "length_ang": 2.539, "bond_order": 0.15}, {"atoms": "O6–O7", "length_ang": 1.631, "bond_order": 0.8}]}, {"point": "the products' complex", "molecules": "Si₃H₈O₃ + Cl⁻ + H₃O⁺ + 3 H₂O", "free_energy_at_25_C_kJ_per_mol": {"ωB97M-V": -541.8, "PBE0-D3(BJ)": -521.3, "r²SCAN-D4": -533.7, "LC-ωPBE-D3(BJ)": -531.9, "ωB97M-V in C-PCM": -544.5}, "energy_without_thermal_terms_by_ωB97M-V_kJ_per_mol": -605.2, "centre": "Si2", "centre's_charge": 1.51, "centre's_neighbours": [{"atoms": "Si2–Si5", "group": "SiH₃(O), which leaves", "length_ang": 3.094, "bond_order": 0, "charge": 1.02}, {"atoms": "Si2–O1", "group": "OH", "length_ang": 1.639, "bond_order": 0.79, "charge": -0.92, "hydrogen_bonds_accepted": 0}, {"atoms": "Si2–O3", "group": "OH", "length_ang": 1.635, "bond_order": 0.8, "charge": -0.92, "hydrogen_bonds_accepted": 0}, {"atoms": "Si2–Si4", "group": "SiH₃", "length_ang": 2.336, "bond_order": 0.92, "charge": 0.33}, {"atoms": "Si2–O7", "group": "O(Si)", "length_ang": 1.667, "bond_order": 0.66, "charge": -1.01, "hydrogen_bonds_accepted": 1}]}], "barrier": {"at_25_C_kJ_per_mol": {"ωB97M-V": 89.1, "PBE0-D3(BJ)": 72.9, "r²SCAN-D4": 51.8, "LC-ωPBE-D3(BJ)": 106.7, "ωB97M-V in C-PCM": 84.7}, "range_over_the_methods_kJ_per_mol": 54.9, "that_range_as_percent_of_ωB97M-V's_barrier": 62, "by_ωB97M-V_it_runs": "from the separate reactants to saddle 2", "its_parts_by_ωB97M-V_kJ_per_mol": {"energy_in_a_vacuum": 41.8, "the_continuum": -6.8, "zero_point_energy": 0.0, "thermal_enthalpy": -0.8, "minus_T_times_entropy": 54.9}, "the_same_rise_by_the_structures'_B3LYP-D4_kJ_per_mol": 69.2}, "rates": [{"celsius": 25, "barrier_by_ωB97M-V_kJ_per_mol": 89.1, "log10_of_the_rate_per_second_with_1_mol_per_L_of_etchant_with_its_parts_together": {"ωB97M-V": -2.8, "PBE0-D3(BJ)": 0.0, "r²SCAN-D4": 3.7, "LC-ωPBE-D3(BJ)": -5.9, "ωB97M-V in C-PCM": -2.0}}, {"celsius": 80, "barrier_by_ωB97M-V_kJ_per_mol": 99.7, "log10_of_the_rate_per_second_with_1_mol_per_L_of_etchant_with_its_parts_together": {"ωB97M-V": -1.9, "PBE0-D3(BJ)": 0.5, "r²SCAN-D4": 3.9, "LC-ωPBE-D3(BJ)": -4.5, "ωB97M-V in C-PCM": -1.2}}], "net_reaction": {"about": "That bond's reaction with the neutral reagent, between separate molecules in the continuum with no explicit water, each at 1 mol/L but for water, which is pure. The path's own products may differ from these, as by taking up water. Against eight measured equilibria, ωB97M-V's net reactions are 28 kJ/mol (109%) too favourable for the four in which HF replaces a borate's OH, and 6 (47%) off on average for the rest.", "smiles": "OO + O[Si](O)([SiH3])[SiH3] >> O + O[Si](O)([SiH3])O[SiH3]", "free_energy_at_25_C_kJ_per_mol": {"ωB97M-V": -546.1, "PBE0-D3(BJ)": -519.1, "r²SCAN-D4": -534.9, "LC-ωPBE-D3(BJ)": -534.3, "CCSD(T)": -556.0, "ωB97M-V in C-PCM": -548.6}, "energy_without_thermal_terms_by_ωB97M-V_kJ_per_mol": -561.4}, "other_saddles_or_held_points": {"about": "These are the structures' own B3LYP-D4 energies, with no thermal terms, above the reactants' complex. None is on the paths above.", "list": [{"between": ["the reactants' complex", "an adduct"], "is_a_saddle": true, "energy_kJ_per_mol": 49.1, "changing_bonds_ang": ["O–H 1.15", "Si–Cl 2.93", "O–H 1.28"]}, {"between": ["the reactants' complex", "an adduct"], "is_a_saddle": true, "energy_kJ_per_mol": 82.9, "changing_bonds_ang": ["Si–O 2.07", "O–H 1.28", "O–H 1.16"]}, {"between": ["the products' complex", "an adduct"], "is_a_saddle": true, "energy_kJ_per_mol": 90.8, "changing_bonds_ang": ["Si–Si 2.43", "Si–O 1.80", "Si–O 2.62", "O–O 1.59", "O–H 1.51", "O–H 1.04"]}]}, "starts_in_the_search": 8760, "series": ["Si–SiH₃, with OH or SiH₃ on the centre, in which what changes is the number of SiH₃ groups on the centre", "Si(SiH₃)–SiH₃, with H or OH on the centre, in which what changes is the number of OH groups on the centre", "Si(SiH₃)–SiH₃, with OH or F on the centre, in which what changes is the number of F groups on the centre", "M(OH)₂ with two M′H₃ groups, one of which leaves, in which what changes is the elements M and M′", "Si(SiH₃)(OH)₂–SiH₃ with each etchant"], "structures_ang": {"the separate cluster": ["O -1.272 -1.494 0.429", "Si -0.250 -0.180 0.429", "O -0.117 0.490 1.946", "Si -1.259 1.321 -1.077", "Si 1.951 -0.820 -0.104", "H -1.014 -2.288 0.924", "H -0.899 0.903 2.347", "H -2.605 1.724 -0.587", "H -0.422 2.542 -1.217", "H -1.409 0.693 -2.417", "H 2.867 0.349 -0.034", "H 1.998 -1.378 -1.482", "H 2.433 -1.861 0.844"], "the reactants' complex": ["O -1.030 -0.219 -0.756", "Si -0.122 -1.381 0.024", "O 0.772 -0.729 1.267", "Si 1.484 -2.250 -1.459", "Si -1.712 -2.898 0.867", "O -2.573 1.531 0.604", "O -1.573 2.204 1.387", "Cl -0.959 0.201 3.556", "O 2.381 1.414 0.933", "O 0.189 1.598 -2.376", "O 0.518 2.796 -0.054", "H -0.586 0.379 -1.408", "H 0.260 -0.442 2.077", "H 2.276 -3.322 -0.802", "H 0.828 -2.816 -2.668", "H 2.412 -1.167 -1.887", "H -2.177 -3.796 -0.224", "H -2.892 -2.177 1.411", "H -1.119 -3.736 1.941", "H -2.041 0.869 0.083", "H -1.383 1.565 2.142", "H -0.302 2.557 0.500", "H 1.324 2.262 0.350", "H 3.083 1.231 0.288", "H 1.018 1.332 -2.807", "H -0.348 2.018 -3.068", "H 1.898 0.555 1.056", "H 0.376 2.422 -0.978"], "saddle 1": ["O 1.342 0.823 0.680", "Si 0.147 -0.258 0.274", "O 1.226 -0.650 -1.295", "Si -1.632 0.459 -1.104", "Si 0.377 -2.502 0.952", "O -0.954 0.131 1.792", "O -0.306 -0.254 3.030", "Cl 1.057 3.484 2.344", "O 0.368 -2.398 -3.076", "O 2.179 1.415 -2.626", "O -1.686 2.376 2.304", "H 1.157 1.577 1.284", "H 0.896 -1.316 -1.972", "H -2.816 0.986 -0.375", "H -1.137 1.522 -2.022", "H -2.081 -0.686 -1.943", "H -0.745 -2.958 1.815", "H 1.651 -2.694 1.698", "H 0.423 -3.398 -0.236", "H -1.377 1.268 2.046", "H 1.603 0.141 -1.792", "H -2.112 2.400 3.179", "H 0.322 -3.268 -2.646", "H -0.551 -2.194 -3.313", "H 2.935 1.821 -2.172", "H 1.508 2.116 -2.659", "H -0.990 -0.811 3.445", "H -0.802 2.868 2.389"], "intermediate 1": ["O 0.350 1.363 0.978", "Si -0.704 0.011 0.977", "O 0.116 -0.233 -0.879", "Si -2.753 0.236 -0.170", "Si 0.288 -2.020 1.629", "O -1.521 0.416 2.489", "O -0.568 0.463 3.600", "Cl 3.395 2.883 -1.802", "O 2.747 -0.073 -1.010", "O -0.598 -2.396 -2.281", "O 0.622 2.966 -0.923", "H 0.346 1.870 1.806", "H 1.118 -0.163 -0.950", "H -2.943 -0.883 -1.133", "H -3.936 0.277 0.727", "H -2.721 1.502 -0.953", "H -0.217 -2.518 2.937", "H 1.767 -1.879 1.727", "H 0.013 -3.073 0.613", "H 0.509 2.276 -0.134", "H -0.156 -1.040 -1.400", "H 1.603 2.939 -1.258", "H 3.120 -0.673 -1.675", "H 3.023 0.831 -1.296", "H -0.490 -3.167 -1.701", "H -1.554 -2.350 -2.445", "H -0.908 -0.238 4.185", "H 0.050 2.676 -1.658"], "saddle 2": ["O 1.240 0.104 0.887", "Si 0.677 -0.738 -0.654", "O -0.043 0.708 -1.185", "Si 2.898 -1.064 -1.375", "Si -0.390 -2.343 -2.200", "O -0.255 -1.805 0.277", "O -0.263 -1.598 1.895", "Cl -1.035 3.951 1.825", "O -2.722 -0.270 1.803", "O -1.992 1.672 0.245", "O 1.670 2.591 1.191", "H 1.384 1.121 0.990", "H -0.359 0.726 -2.103", "H 3.735 0.155 -1.193", "H 3.509 -2.164 -0.578", "H 2.954 -1.460 -2.808", "H 0.269 -3.679 -2.134", "H -0.162 -1.840 -3.594", "H -1.859 -2.556 -2.078", "H 0.746 -0.308 1.655", "H -3.428 -0.802 1.397", "H 2.018 2.983 0.374", "H -3.086 0.035 2.651", "H -2.294 0.924 0.870", "H -1.216 1.322 -0.313", "H -1.658 2.460 0.811", "H -1.167 -1.209 1.966", "H 0.829 3.081 1.380"], "the products' complex": ["O 1.900 0.599 1.285", "Si 0.998 1.371 0.156", "O -0.469 1.842 0.701", "Si 2.173 3.248 -0.587", "Si 1.635 -0.810 -1.944", "O -0.783 -3.182 0.467", "O 0.743 0.326 -1.118", "Cl 0.644 -1.753 2.847", "O -2.573 -1.384 0.163", "O -1.945 0.050 -1.859", "O -1.819 0.012 2.220", "H 1.526 -0.175 1.781", "H -1.009 1.234 1.265", "H 2.472 4.165 0.545", "H 1.371 3.983 -1.599", "H 3.454 2.828 -1.213", "H 0.983 -1.009 -3.256", "H 1.646 -2.084 -1.186", "H 3.022 -0.320 -2.122", "H -0.172 -3.277 -0.281", "H -1.867 -2.136 0.207", "H -0.240 -2.790 1.197", "H -2.393 -0.814 0.983", "H -2.359 -0.800 -0.660", "H -1.016 0.294 -1.655", "H -2.433 0.888 -1.891", "H -2.401 0.242 2.962", "H -1.089 -0.548 2.592"]}, "run_times": ["search by a learned potential (OrbMol-v2) plus a model of solvation (28 atoms): 783 s on 32 vCPUs (AMD EPYC).", "convergence of saddles, with the descents to their ends, by B3LYP-D4 in C-PCM water, in PySCF, 7 runs (28 atoms): 86 to 1,111 s each on 8 vCPUs (AMD EPYC, Intel Xeon).", "relaxation of the lowest candidates by B3LYP-D4 in C-PCM water, in PySCF, 3 runs (28 atoms): 479 to 588 s each on 8 vCPUs (AMD EPYC, Intel Xeon).", "vibrations by B3LYP-D4 in C-PCM water, in PySCF, 5 runs (28 atoms): 434 to 815 s each on 32 vCPUs (AMD EPYC, Intel Xeon).", "def2-TZVPD single points in PySCF, in four functionals in SMD water, and in ωB97M-V also in C-PCM and a vacuum, 12 runs (3 to 28 atoms): 18 to 1,575 s each on 4 vCPUs (AMD EPYC, Intel Xeon).", "search by a learned potential (OrbMol-v2) plus a model of solvation, 3 runs (13 to 15 atoms): 25 to 351 s each on 16 vCPUs (AMD EPYC).", "relaxation of the lowest candidates by B3LYP-D4 in C-PCM water, in PySCF, 5 runs (3 to 15 atoms): 17 to 183 s each on 4 vCPUs (AMD EPYC).", "vibrations by B3LYP-D4 in C-PCM water, in PySCF, 4 runs (3 to 15 atoms): 7 to 368 s each on 4 vCPUs (AMD EPYC).", "search by a learned potential (OrbMol-v2) plus a model of solvation, 2 runs (3 to 4 atoms): 10 to 60 s each on 4 vCPUs (AMD EPYC).", "vibrations by B3LYP-D4 in C-PCM water, in PySCF (14 atoms): 86 s on 16 vCPUs (AMD EPYC)."]}